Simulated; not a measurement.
{"formula": "Ag2Ga2Te3Se", "space_group": "C2", "property": "point defect", "of": {"defect": "Mg on Ga's site"}, "method": {"name": "HSE06 supercell at one k-point, with the atoms held where r²SCAN+rVV10 left them after a search in PBEsol, and corrected for its size", "program": "VASP 6.6.1, with our DFT code for the band gap and the permittivities, and pydefect 0.10.1 for the correction", "known_error": "Only two deep acceptors' levels were checked, which were 0.06 and 0.13 eV deeper than measured."}, "notes": ["Charges from +1 to −1 were calculated, in a supercell of 48 atoms whose images lie 11.6 Å apart. There, at one mean-value k-point, away from Γ, VASP relaxed eight defect structures with PBEsol, and then, with r²SCAN+rVV10, the best at each charge that the defect held. A relaxation stops, often at its first step in the second functional, once it is predicted to gain under 4 meV more in the first or 8 meV in the second, and that gain is counted. One that runs out of steps may have up to 50 meV left. The size correction (after Kumagai and Oba) uses a static permittivity of 11.6 to 12.0 by axis.", "Only the nearest neighbours are listed, so longer bonds may be left out.", "A shallow level's depth isn't the hybrid's own, since the model takes its mass and permittivity from the study in r²SCAN.", "The remaining notes are on the crystal's structure and ground state.", "r²SCAN+rVV10 puts Cu's and Ag's filled d levels too high, so such a compound's gap is typically 0.6 to 1.1 eV too narrow, and can close.", "With spin–orbit coupling a gap in r²SCAN+rVV10 is usually too narrow, so it needn't be nearer the real one than the gap without."], "caution": "Some of these results are doubtful; see the notes after them.", "structure": {"cell": {"a": 13.197, "b": 6.291, "c": 6.198, "beta": 117.02}, "sites": [["Ag", "4c", 0.1179, 0, 0.857], ["Ga", "4c", 0.1218, 0.4778, 0.3822], ["Te", "2a", 0, 0.7118, 0], ["Te", "4c", 0.2499, 0.7345, 0.7341], ["Se", "2b", 0, 0.2663, 0.5]], "relaxed_in": "r²SCAN+rVV10", "starting_structure": "a calculated one from the Open Quantum Materials Database"}, "values": {"host_band_gap_eV": 1.26, "stable_charges": [0, -1], "transition_levels": [{"charges": "0/-1", "above_valence_band_eV": 0.03, "below_conduction_band_eV": 1.23, "kind": "shallow acceptor"}]}, "ground_state": {"method": "r²SCAN+rVV10", "program": "our DFT code", "energy_above_hull_meV_per_atom": 9, "magnetic_order": "none"}, "notes_on_the_results": {"notes": ["VASP then ran HSE06 on two of the defect's structures and on the perfect cell, with the atoms held. Those are the states that were stable in r²SCAN or might become so, and the hybrid hasn't tested any other charge. The valence-band top is the perfect cell's highest level, moved by r²SCAN's step from its k-point to the true top, and the gap of 1.3 eV is HSE06's by our DFT code. These values leave out spin–orbit coupling, which narrows the ground state's gap by 0.14 eV.", "As the Fermi level rises through the gap, the defect's charge goes from 0 to −1. (0/−1) is shallow: no deeper state of its hole was found, and a hydrogen-like model with a calculated band mass of 0.3 free-electron masses binds it by roughly 0.03 eV. No positive state was found to be stable in the gap.", "Counting from the valence-band top, the study from r²SCAN+rVV10's energies, in the same gap, has (0/−1) shallow, about 0.03 eV from the valence-band top by a hydrogen-like model.", "At a charge of −1, it has 1 Se at 2.52 Å and 3 Te at 2.73 Å, where Ga had 1 Se at 2.44 Å and 3 Te at 2.62 Å.", "In HSE06 some of the charge is in a band at a charge of 0, so that state is left out.", "These further numbers aren't settled. A state at a charge of 0 isn't counted, since some of the charge is in a band. If it is counted, then by HSE06's own states, at 0 and −1, (0/−1) lies 0.09 eV above the valence-band top. The energy of so spread a hole depends on the cell. At its one k-point, the perfect crystal's highest filled level lies 0.18 eV below the valence-band top, and the hole gains up to 0.10 eV by exchange with itself."]}, "run_times": {"this_property": ["Our DFT code, r²SCAN single point, 2 runs (8 atoms): 12 s (48 k-points) and 27 s (180 k-points) on 4 vCPUs (AMD EPYC).", "Our DFT code, r²SCAN single point with band energies (8 atoms, 120 k-points, bands at 157 k-points): 16 s on 16 vCPUs (AMD EPYC).", "Our DFT code, r²SCAN single point with band energies, 2 runs (8 atoms): 22 s (120 k-points, bands at 5 k-points) and 23 s (75 k-points, bands at 4 k-points) on 4 vCPUs (AMD EPYC).", "Our DFT code, HSE06 single point with band energies (8 atoms, 75 k-points, bands at 1 k-point): 2.2 min on 16 vCPUs (AMD EPYC).", "Our DFT code, HSE06 single point (8 atoms, 75 k-points): 2.1 min on 16 vCPUs (AMD EPYC).", "Our DFT code, r²SCAN DFPT Γ-point phonons, permittivity and Born charges with their ground state (8 atoms, 180 k-points, further k-points of its own for the field's response): 4.6 min on 16 vCPUs (AMD EPYC).", "pydefect, finite-size charge corrections, 8 runs: 2 to 3 s each on 4 vCPUs, summing to 19 s.", "Its runs, timed or not, include those on the perfect crystal, and the semilocal search for the defect's structures."]}}